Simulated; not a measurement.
{"formula": "CuNiCoO4", "space_group": "C2/m", "property": "electric field gradients and quadrupole couplings", "method": {"name": "r²SCAN+U (U = 3 eV on Cu, 2.4 eV on Ni and 2.3 eV on Co)", "program": "our DFT code", "known_error": "In our tests on 74 crystals, none a known magnet or with a U, 83 quadrupole couplings lay typically 10% from the measured ones, but small ones can be far off, and in four salts with nearly degenerate d orbitals Fe's Mössbauer splittings were mostly 1.6 to 3 times too large."}, "notes": ["The gradients are for atoms at rest. Vzz is the tensor's principal value of largest size. A coupling is the size of eQVzz/h, for the isotope's tabulated quadrupole moment Q (Stone, IAEA, INDC(NDS)-0833, 2021). A site's number counts its element's sites in the structure's order.", "The gradient at Ni is less sure than the known error says. In our repeats of gradients over 0.3 × 10²¹ V/m² that passed our other checks, our DFT code's and VASP's sizes differed by over a quarter at 17 of 48 sites of Ni and 12 of 44 of Ir, against 4% of all others.", "The gradients are those of the magnetic state, whose order, uneven filling of the orbitals or slight distortion can give a site a gradient or an asymmetry that the structure's symmetry forbids. Where it makes a site's atoms differ, the largest is given. An NQR line leaves out the hyperfine field of that order, which would split it.", "The remaining notes are on the crystal's structure and ground state.", "r²SCAN+U can choose the wrong magnetic order, or give one to a crystal that really has none.", "With a U, an order of the d orbitals can distort a crystal far more than it really does."], "caution": "Some of these results are doubtful; see the notes after them.", "values": {"sites": {"Cu": {"Vzz_1e21_V_per_m2": 18.3, "asymmetry": 0.5, "Vzz_axis": "towards a neighbouring O", "isotope": "63Cu", "quadrupole_coupling_size_MHz": 97.3, "highest_NQR_line_MHz": 50.6}, "Ni": {"Vzz_1e21_V_per_m2": -1.48, "asymmetry": 0.68, "isotope": "61Ni", "quadrupole_coupling_size_MHz": 5.79, "highest_NQR_line_MHz": 3.11}, "Co1": {"Vzz_1e21_V_per_m2": -0.48, "asymmetry": 0.94, "isotope": "59Co", "quadrupole_coupling_size_MHz": 4.88, "highest_NQR_line_MHz": 0.946}, "Co2": {"Vzz_1e21_V_per_m2": 0.96, "asymmetry": 0.61, "isotope": "59Co", "quadrupole_coupling_size_MHz": 9.8, "highest_NQR_line_MHz": 2.02}, "O1": {"Vzz_1e21_V_per_m2": -1.8, "asymmetry": 0.27, "isotope": "17O", "quadrupole_coupling_size_MHz": 1.12, "highest_NQR_line_MHz": 0.33}, "O2": {"Vzz_1e21_V_per_m2": 3.5, "asymmetry": 0.08, "isotope": "17O", "quadrupole_coupling_size_MHz": 2.17, "highest_NQR_line_MHz": 0.649}, "O3": {"Vzz_1e21_V_per_m2": 1.65, "asymmetry": 0.31, "isotope": "17O", "quadrupole_coupling_size_MHz": 1.02, "highest_NQR_line_MHz": 0.3}}}, "structure": {"cell": {"a": 9.827, "b": 5.818, "c": 5.655, "beta": 124.08}, "sites": [["Cu", "4i", 0.3731, 0, 0.6214], ["Ni", "4e", 0.25, 0.25, 0], ["Co", "2a", 0, 0, 0], ["Co", "2c", 0, 0, 0.5], ["O", "4i", 0.2335, 0, 0.2091], ["O", "4i", 0.2336, 0, 0.7463], ["O", "8j", 0.0132, 0.2194, 0.7631]], "relaxed_in": "r²SCAN+U (U = 3 eV on Cu, 2.4 eV on Ni and 2.3 eV on Co)", "starting_structure": "a calculated one from the Alexandria database"}, "ground_state": {"method": "r²SCAN+U", "program": "our DFT code", "energy_above_hull_meV_per_atom": 31, "magnetic_order": "ferrimagnetic"}, "notes_on_the_results": {"notes": ["By Löwdin's projections, Cu's d orbitals hold 9.33 electrons, and dxy + dx²−y² − (dxz + dyz)/2 − dz² is +0.45, with z along the axis of Vzz. These counts move charge from anions to cations, so they compare only between sites with like neighbours, and to about 0.03 electron. A positive imbalance makes Vzz more positive, but uneven p orbitals, which aren't counted, often outweigh it.", "At Ni, Co1, Co2, O1, O2 and O3, a coarser mesh of k-points may change the gradient by up to a quarter, or by 0.04 × 10²¹ V/m² where it is small.", "Where the asymmetry is near 1, Vzz's sign and axis say little.", "The remaining notes are on the crystal's structure and ground state.", "The crystal's relaxation began in space group Imma with 14 atoms in the primitive cell, and didn't keep that symmetry.", "The electrons with a U may settle in several states, and this is the lowest that a search found in this cell.", "The crystal comes out as a metal with its U, which suits insulators: a U favours moments, and an order of charges or orbitals that would open a gap can be missed."]}, "run_times": {"this_property": ["Our DFT code, r²SCAN+U single point with electric field gradients, 2 runs (14 atoms, spin-polarised): 84 s (700 k-points) and 2.1 min (11×11×11 k-mesh) on 16 vCPUs (AMD EPYC).", "Our DFT code, r²SCAN+U single point (14 atoms, 700 k-points, spin-polarised): 92 s on 16 vCPUs (AMD EPYC).", "Together these used 81 vCPU-minutes."]}}